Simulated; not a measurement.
{"material": "amorphous SiO₂/largely crystalline HfO₂ with an oxide layer of 50% Ca and 50% Sn", "family": "dipole layers between amorphous silica and largely crystalline hafnia", "design": {"dopant": "Sn", "codopant": "Ca", "share": 50}, "added_cations_1e14_per_cm2": {"Ca": 3.63, "Sn": 3.63}, "method": "Learned potentials made this structure. NEP89 quenched the two films, and PET-MAD relaxed them, and then, with every mass set to 25 u, melted the middle of the stack at 5000 K, held it at 3200 K for 4.5 ps, cooled it to 1400 K in 9 ps and then to 100 K, and relaxed it. r²SCAN at 500 eV (PAW, Γ point, dipole correction) then relaxed it for up to 12 steps, towards 0.12 eV/Å. Atoms tagged 0 stayed where the potentials put them, and those tagged 2 moved as one body. The undoped stacks' and crystalline oxides' values were calculated beforehand in the DFT code, with the same PAW files. A threshold shift is the vacuum step of a blank, which is the same stack with a layer of HfO₂, less this stack's.", "check_against_measurements": "This method missed its check: for six elements, differences between mean shifts were 0.32 V off, where 0.25 was allowed and predicting no change gives 0.44. That supports a large change's direction, and not its size. The other quantities are unchecked. No measured shift was compared for Ca. No measured shift was compared for Sn.", "limits": "There is no silicon channel, gate metal or fixed charge, and the layer was put at the interface by hand. The potentials have no explicit long-range electrostatics. PET-MAD's energies favour large dipoles more than r²SCAN's do, so it probably exaggerates differences between layers. The slab's free faces can set its gap. The melt's height is fixed by an assumed volume for each oxide, which the added thickness mostly repeats.", "note": "This is one small glass. Its step scatters from glass to glass by 0.6 to 1.2 V, depending on the layer, so only the mean of many is a prediction. A state's shares are as the DFT code divides it among the atoms, and another division would give other shares.", "zero_of_the_shifts": "The blank only adds HfO₂ to HfO₂, which should shift nothing, yet its vacuum step lies 0.26 ± 0.05 V from that of the stack with no layer, for an unknown cause. So the zero of these shifts is unsure by about that much, and those from the blank were mostly more negative than the measured ones.", "threshold_shift_of_all_cells_V": {"mean": -0.522, "standard_error": 0.074, "cells": 123, "mean_from_the_stack_with_no_layer": -0.273}, "r2SCAN": {"vacuum_step_hafnia_less_silica_eV": -1.263, "slab_gap_eV": 3.813, "highest_filled_state_shares": {"O": 0.95, "Si": 0.0, "Hf": 0.01, "Sn": 0.02, "Ca": 0.02}, "lowest_empty_state_shares": {"O": 0.54, "Si": 0.01, "Hf": 0.24, "Sn": 0.18, "Ca": 0.02}, "threshold_shift_V": -0.74, "largest_force_left_eV_per_angstrom": 0.104, "dopants": {"Ca": {"effective_coordination_number": 5.1, "oxygen_bond_angstrom": 2.361, "share_of_its_oxygens_on_Si": 0.5, "share_of_its_oxygens_on_Hf": 0.5}, "Sn": {"effective_coordination_number": 5.12, "oxygen_bond_angstrom": 2.028, "share_of_its_oxygens_on_Si": 0.3, "share_of_its_oxygens_on_Hf": 0.65}}, "Si_O_Si_bridges": 43, "oxygens_on_one_Si": 11, "O_O_bonds": 0}, "structure_from_the_learned_potentials": {"cell_angstrom": [10.5, 10.5, 30.0], "elements": "O O Si O Si Si Si O O O O Si O O O O O O O Si O Si O Si O Si Si O O Si O Si O O O O O Si O O Si O Si Si O O Si O O O O Si Si O O O Si O Si O O O O O O O O Si O Si Si O Hf O O Hf O Hf O O Hf O Hf O O O O O Hf Hf O O Hf O O O O Hf O O Hf O O O O O O O Hf Hf O O O O Hf O Hf O Hf Hf O O Hf Hf Hf O O Hf O O Hf O Hf O O O O Hf O Hf O O O O O O O O O Sn Ca Sn O Sn O Ca O Sn Ca O O O O Ca", "tags": "01110001101101101001010101101101101111000100010111111011000110001001110122111111122221211221121121211211112212212122222112221121222221112211212111111111111111111111", "positions_angstrom": [[1.367, 3.552, 9.423], [1.409, 5.357, 11.309], [6.99, 4.736, 9.841], [4.943, 4.671, 13.106], [2.68, 0.043, 7.628], [1.785, 3.06, 7.926], [7.221, 2.867, 6.311], [6.43, 9.141, 11.718], [0.29, 7.624, 11.601], [1.906, 1.447, 7.859], [7.62, 0.987, 11.352], [4.987, 8.683, 12.377], [5.672, 4.278, 9.014], [2.536, 0.392, 14.137], [5.53, 7.239, 13.002], [3.459, 10.0, 8.974], [3.639, 10.311, 16.744], [0.466, 3.497, 7.001], [2.461, 7.602, 8.953], [0.605, 2.922, 13.862], [6.526, 1.433, 5.91], [1.501, 7.676, 14.545], [8.234, 2.994, 7.664], [7.566, 9.95, 10.935], [9.153, 5.465, 6.934], [6.072, 5.767, 12.661], [2.325, 0.12, 17.775], [6.089, 9.77, 7.144], [4.035, 5.217, 16.922], [7.248, 2.52, 11.471], [8.081, 5.749, 9.252], [0.055, 9.164, 11.254], [4.437, 2.21, 13.626], [5.876, 3.805, 6.524], [0.168, 1.353, 14.159], [0.854, 10.263, 12.116], [6.436, 5.57, 11.13], [1.696, 3.787, 11.046], [10.291, 7.312, 8.247], [7.688, 7.738, 7.722], [4.943, 3.433, 7.835], [0.59, 9.072, 14.341], [8.811, 6.591, 8.054], [9.366, 3.856, 6.781], [3.839, 0.305, 6.48], [3.915, 8.487, 11.153], [5.399, 0.698, 6.876], [3.24, 3.444, 11.404], [9.429, 5.386, 12.233], [7.347, 5.466, 13.709], [3.059, 7.804, 14.369], [0.361, 6.169, 12.235], [8.647, 4.455, 13.322], [5.242, 8.067, 8.934], [7.827, 3.428, 10.279], [0.833, 3.017, 12.221], [3.756, 8.474, 9.505], [8.5, 3.417, 5.392], [6.584, 8.789, 8.311], [5.655, 2.713, 11.412], [0.816, 6.413, 13.758], [1.533, 9.385, 7.331], [3.312, 3.668, 7.624], [7.314, 9.8, 9.36], [4.926, 9.698, 13.615], [0.505, 9.265, 9.724], [5.182, 1.82, 8.067], [1.07, 0.022, 13.727], [9.815, 3.871, 14.289], [4.487, 3.202, 12.416], [1.046, 8.33, 8.51], [8.96, 9.346, 11.443], [8.188, 9.51, 23.074], [4.69, 0.446, 24.601], [4.831, 1.451, 20.739], [2.728, 3.49, 16.62], [1.298, 3.598, 20.79], [3.132, 2.496, 20.458], [8.239, 6.788, 20.426], [0.809, 10.161, 17.293], [8.385, 0.18, 19.228], [9.935, 5.378, 22.792], [1.183, 4.259, 23.078], [2.938, 0.122, 22.789], [2.936, 5.37, 22.783], [9.388, 8.92, 18.84], [9.938, 0.127, 22.781], [6.209, 0.378, 15.609], [10.332, 2.105, 17.507], [6.438, 6.846, 24.174], [1.186, 0.444, 24.602], [1.283, 7.357, 16.142], [7.311, 7.767, 17.384], [1.183, 2.886, 24.552], [0.902, 4.028, 17.601], [8.677, 0.927, 17.223], [4.682, 2.888, 24.556], [9.759, 2.983, 20.464], [2.935, 2.844, 22.596], [2.813, 9.083, 18.611], [6.434, 2.616, 20.451], [8.185, 5.698, 24.608], [10.338, 1.335, 19.323], [1.078, 9.198, 20.934], [2.731, 0.973, 19.2], [1.274, 6.608, 20.944], [9.936, 8.101, 22.595], [6.436, 8.099, 22.591], [8.084, 5.128, 19.076], [9.937, 6.848, 24.18], [4.687, 5.696, 24.597], [3.124, 3.741, 18.838], [9.938, 2.851, 22.594], [8.184, 1.536, 20.717], [2.938, 6.843, 24.171], [2.937, 8.095, 22.587], [9.938, 1.594, 24.176], [6.438, 0.127, 22.784], [6.438, 1.592, 24.179], [2.709, 8.095, 20.396], [8.148, 9.355, 20.972], [8.188, 0.445, 24.602], [1.187, 9.51, 23.073], [2.937, 1.593, 24.18], [10.104, 7.732, 20.472], [6.132, 6.594, 19.024], [8.186, 8.14, 24.548], [1.37, 5.257, 19.262], [4.686, 8.138, 24.545], [8.189, 2.886, 24.55], [4.686, 4.255, 23.077], [6.438, 5.374, 22.786], [8.187, 4.262, 23.08], [6.326, 3.949, 18.815], [5.953, 7.584, 16.054], [7.981, 4.034, 20.987], [1.189, 8.138, 24.546], [4.688, 9.509, 23.073], [8.395, 6.151, 17.454], [6.629, 8.036, 20.513], [1.189, 5.697, 24.603], [4.513, 2.469, 16.306], [6.432, 2.848, 22.599], [9.98, 5.015, 19.865], [3.23, 6.389, 19.364], [1.836, 3.418, 14.796], [0.566, 7.104, 18.66], [4.691, 4.063, 20.874], [7.884, 3.124, 12.819], [4.682, 5.107, 18.92], [6.99, 9.038, 14.531], [6.832, 1.87, 16.777], [6.756, 9.195, 18.802], [10.445, 8.379, 17.179], [6.571, 1.307, 18.708], [5.74, 4.75, 15.477], [4.682, 8.834, 20.818], [4.274, 0.743, 14.979], [4.786, 10.401, 19.049], [8.929, 3.278, 18.523], [8.682, 8.581, 16.169], [1.858, 1.71, 17.058], [7.382, 3.483, 15.954], [3.647, 7.756, 16.539]]}, "structure_after_r2SCAN": {"cell_angstrom": [10.5, 10.5, 30.0], "elements": "O O Si O Si Si Si O O O O Si O O O O O O O Si O Si O Si O Si Si O O Si O Si O O O O O Si O O Si O Si Si O O Si O O O O Si Si O O O Si O Si O O O O O O O O Si O Si Si O Hf O O Hf O Hf O O Hf O Hf O O O O O Hf Hf O O Hf O O O O Hf O O Hf O O O O O O O Hf Hf O O O O Hf O Hf O Hf Hf O O Hf Hf Hf O O Hf O O Hf O Hf O O O O Hf O Hf O O O O O O O O O Sn Ca Sn O Sn O Ca O Sn Ca O O O O Ca", "tags": "01110001101101101001010101101101101111000100010111111011000110001001110122111111122221211221121121211211112212212122222112221121222221112211212111111111111111111111", "positions_angstrom": [[1.367, 3.552, 9.423], [1.35, 5.184, 11.431], [6.997, 4.71, 9.844], [4.874, 4.493, 13.067], [2.68, 0.043, 7.628], [1.785, 3.06, 7.926], [7.221, 2.867, 6.311], [6.309, 9.142, 11.711], [0.208, 7.432, 11.409], [1.906, 1.447, 7.859], [7.677, 0.906, 11.373], [4.9, 8.575, 12.331], [5.672, 4.278, 9.014], [2.267, 0.299, 14.077], [5.428, 7.123, 12.945], [3.459, 10.0, 8.974], [3.153, 9.808, 16.703], [0.466, 3.497, 7.001], [2.461, 7.602, 8.953], [0.366, 2.725, 13.786], [6.526, 1.433, 5.91], [1.173, 7.518, 14.568], [8.234, 2.994, 7.664], [7.513, 9.876, 10.95], [9.153, 5.465, 6.934], [5.976, 5.631, 12.668], [1.83, -0.386, 17.695], [6.089, 9.77, 7.144], [3.573, 4.691, 16.914], [7.146, 2.404, 11.442], [8.081, 5.749, 9.252], [-0.054, 8.995, 11.196], [4.346, 2.046, 13.739], [5.876, 3.805, 6.524], [-0.139, 1.176, 14.09], [0.681, 10.062, 12.132], [6.415, 5.488, 11.148], [1.613, 3.63, 11.08], [10.291, 7.312, 8.247], [7.688, 7.738, 7.722], [4.943, 3.433, 7.835], [0.326, 8.946, 14.396], [8.811, 6.591, 8.054], [9.366, 3.856, 6.781], [3.839, 0.305, 6.48], [3.828, 8.41, 11.129], [5.399, 0.698, 6.876], [3.124, 3.216, 11.487], [9.265, 5.233, 12.103], [7.243, 5.382, 13.729], [2.734, 7.577, 14.424], [0.193, 6.03, 12.164], [8.501, 4.371, 13.261], [5.242, 8.067, 8.934], [7.731, 3.338, 10.266], [0.654, 2.818, 12.152], [3.756, 8.474, 9.505], [8.5, 3.417, 5.392], [6.584, 8.789, 8.311], [5.538, 2.465, 11.42], [0.444, 6.346, 13.71], [1.533, 9.385, 7.331], [3.312, 3.668, 7.624], [7.314, 9.8, 9.36], [4.672, 9.491, 13.601], [0.505, 9.265, 9.724], [5.182, 1.82, 8.067], [0.803, -0.14, 13.725], [9.648, 3.754, 14.213], [4.401, 2.975, 12.465], [1.046, 8.33, 8.51], [8.849, 9.116, 11.387], [7.566, 8.856, 23.052], [4.068, -0.209, 24.579], [4.226, 0.849, 20.722], [2.277, 2.985, 16.615], [0.707, 2.991, 20.772], [2.544, 1.911, 20.437], [7.646, 6.189, 20.344], [0.249, 9.725, 17.332], [7.817, -0.416, 19.25], [9.314, 4.724, 22.771], [0.562, 3.605, 23.056], [2.316, -0.532, 22.768], [2.314, 4.715, 22.761], [8.815, 8.31, 18.819], [9.316, -0.527, 22.76], [5.798, -0.053, 15.727], [9.856, 1.459, 17.521], [5.816, 6.191, 24.153], [0.564, -0.21, 24.58], [0.9, 7.077, 16.125], [6.877, 7.195, 17.389], [0.562, 2.232, 24.53], [0.361, 3.425, 17.577], [8.164, 0.343, 17.243], [4.061, 2.233, 24.534], [9.169, 2.372, 20.454], [2.314, 2.189, 22.574], [2.241, 8.53, 18.555], [5.845, 1.991, 20.456], [7.563, 5.044, 24.586], [9.791, 0.748, 19.364], [0.466, 8.576, 20.902], [2.171, 0.438, 19.135], [0.667, 5.994, 20.914], [9.315, 7.446, 22.573], [5.815, 7.445, 22.57], [7.499, 4.49, 19.041], [9.316, 6.194, 24.158], [4.065, 5.042, 24.575], [2.556, 3.182, 18.826], [9.316, 2.197, 22.572], [7.604, 0.919, 20.739], [2.316, 6.188, 24.149], [2.315, 7.441, 22.565], [9.317, 0.94, 24.154], [5.817, -0.528, 22.762], [5.816, 0.938, 24.158], [2.11, 7.504, 20.345], [7.537, 8.729, 20.954], [7.566, -0.21, 24.58], [0.565, 8.855, 23.052], [2.316, 0.938, 24.158], [9.512, 7.092, 20.461], [5.532, 5.986, 19.024], [7.565, 7.485, 24.526], [0.782, 4.64, 19.239], [4.064, 7.483, 24.523], [7.567, 2.232, 24.528], [4.065, 3.6, 23.055], [5.816, 4.72, 22.764], [7.566, 3.607, 23.058], [5.737, 3.311, 18.783], [5.542, 7.078, 16.038], [7.369, 3.423, 20.96], [0.568, 7.484, 24.524], [4.067, 8.854, 23.052], [7.742, 5.468, 17.387], [6.02, 7.416, 20.488], [0.567, 5.043, 24.582], [4.058, 1.965, 16.411], [5.81, 2.193, 22.577], [9.39, 4.404, 19.832], [2.642, 5.786, 19.363], [1.597, 3.142, 14.746], [0.008, 6.503, 18.618], [4.101, 3.448, 20.849], [7.685, 3.065, 12.798], [4.115, 4.525, 18.908], [6.652, 8.667, 14.652], [6.379, 1.454, 16.899], [6.188, 8.584, 18.788], [9.999, 7.888, 17.223], [6.036, 0.702, 18.74], [5.415, 4.391, 15.485], [4.067, 8.227, 20.785], [3.966, 0.416, 14.996], [4.228, 9.82, 19.025], [8.35, 2.641, 18.503], [8.268, 7.988, 16.175], [1.376, 1.181, 16.941], [6.933, 2.966, 15.918], [3.249, 7.294, 16.566]]}, "run_times": ["melt and quench of 2 cells with the learned potential PET-MAD, 64 runs (164 atoms): 2,916 to 5,098 s each on 4 vCPUs (AMD EPYC, Intel Xeon).", "r²SCAN relaxation, 128 runs (164 atoms): 119 to 1,020 s each on 16 vCPUs (AMD EPYC, Intel Xeon).", "HSE06 single point, 2 runs (164 atoms): 821 to 843 s each on 16 vCPUs (Intel Xeon)."]}